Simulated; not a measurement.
{"formula": "CaCu3Ti4O12", "space_group": "Im-3", "property": "vacancy", "of": {"defect": "Ca vacancy", "charge": 0}, "method": {"name": "r²SCAN supercell, relaxed in a fixed cell", "program": "dft", "known_error": "In 25 pure metals the vacancy's energy was 0.3 eV from the measured one on average and up to 1.1 eV off, and five vacancies other than O's in compounds with a gap were 0.2 to 1.1 eV too low; no alloy or metallic compound was checked, and of magnetic compounds only two oxides, whose O vacancies were 0.3 and 0.9 eV too high."}, "notes": ["It is in an antiferromagnetic supercell of 80 atoms that repeats every 10.4 Å.", "In the compound the chemical potential of Ca is at most its element's, and wherever it is lower, the vacancy costs less by as much.", "Only the neutral defect was calculated, though in a crystal with a gap a charged one may cost less.", "The remaining notes are on the crystal's structure and ground state.", "r²SCAN can choose the wrong magnetic order, or give one to a crystal that really has none."], "caution": "Some of these results are doubtful; see the notes after them.", "values": {"formation_energy_with_its_atom_put_in_its_element_eV": 8.1, "the_same_with_no_atom_moved_eV": 9.42, "element_as": "fcc Ca (space group Fm-3m)", "change_of_net_moment_muB": 2.0}, "structure": {"cell": {"a": 7.387}, "sites": [["Ca", "2a", 0, 0, 0], ["Cu", "6b", 0, 0.5, 0.5], ["Ti", "8c", 0.25, 0.25, 0.25], ["O", "24g", 0, 0.1777, 0.3032]], "relaxed_in": "r²SCAN", "starting_structure": "a measured one from the Crystallography Open Database"}, "ground_state": {"method": "r²SCAN", "program": "dft", "energy_above_hull_meV_per_atom": 11, "magnetic_order": "antiferromagnetic"}, "notes_on_the_results": {"notes": ["Relaxing moves the nearest atoms: 12 O by 0.08 Å outwards.", "The crystal's gap in r²SCAN is 1.23 eV, and the vacancy leaves 2.0 empty states about 0.2 eV above the valence band. Further empty levels lie down to about 0.1 eV under the conduction band, and its filled levels lie up to about 0.1 eV above the valence band.", "Many real oxides, nitrides and halides trap a hole on one or two anions beside a cation's vacancy, and a functional without exact exchange tends to spread it. So such a vacancy's empty levels may lie much deeper in the gap, and nothing here shows that it is a shallow acceptor.", "A learned potential (PET-OMat) gave DFT its first guess, and found no other low minimum by pushing the atoms around this vacancy. Two further starting structures for DFT had a new bond between two of the vacancy's anions. Those gave no clearly lower form. Also relaxed: the same site from a starting structure with bonded anions, 1.55 eV higher (its largest move is O's 0.59 Å and its shortest new contact is O–O at 1.47 Å); the same site from a starting structure with bonded anions, 2.17 eV higher (its largest move is O's 1.05 Å and its shortest new contact is O–O at 1.48 Å).", "The remaining notes are on the crystal's structure and ground state.", "Without a U, the gap in r²SCAN of a compound with moments on an open d shell can be several times too narrow."]}, "run_times": {"this_property": ["The learned potential PET-OMat, relaxations of a supercell with a vacancy (79 atoms, 1 defect position): 37 s on 16 vCPUs (AMD EPYC).", "r²SCAN relaxation in a fixed cell, 4 runs (2×2×2 k-mesh, spin-polarised): from 20 s (79 atoms, 7 steps) to 81 s (79 atoms, 9 steps) on 16 vCPUs, summing to 3.2 min.", "r²SCAN single point, 3 runs (79 atoms, spin-polarised): from 18 s (2×2×2 k-mesh) to 27 s (3×3×3 k-mesh) on 16 vCPUs (Intel Xeon), summing to 69 s.", "r²SCAN single point, 2 runs (40 atoms, spin-polarised): 17 s (16 k-points) and 35 s (54 k-points) on 4 vCPUs.", "Together these used 83 vCPU-minutes.", "Its runs, timed or not, include those on the perfect crystal, but not any shared ones behind its element's energy."]}}